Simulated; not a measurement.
{"formula": "K2UCl5", "space_group": "Pnma", "property": "orbital make-up of the electronic states", "method": {"name": "r²SCAN+U (U = 1 eV on uranium), with Löwdin's projections of the states", "program": "dft", "known_error": "We haven't tested it with a U on an f shell, and without a U another choice of orbitals often changes a share by 10 to 60% of itself, and typically moves a centre by 0.1 eV, or by 0.3 for an early metal's d and 0.7 for a metal's p."}, "notes": ["The DFT code projects the states on free atoms' orbitals, made orthogonal by Löwdin's method, and our own script averages over energy, so counts and shares are approximate.", "A shell's centre is the mean energy of the middle 80% of its filled states, over all its element's atoms, and its marks are the means around their 10% and 90% points. Its count includes its share of the bonds, so a formally empty shell has one too.", "Energies are from the valence-band top, and states are counted down to −12 eV, or −17 for K 3p, U 6d and Cl 3p. A shell may have gaps between its marks, so its centre is a mean and needn't be a level. Weight in a distant band can pull a mark far out, and the centre too.", "The U lowers the filled states of the shell that it acts on and raises the empty ones, so these figures depend on its size.", "In reality the 5f states of U are much changed by spin–orbit coupling and by correlation, which are left out, so their figures are only a rough guide.", "The shares of the highest filled and the lowest empty state are means over any states that are degenerate with them. Those within 0.3 eV can differ, since a flatter band nearby can outweigh that state.", "The rest of the states lies in shells that aren't named, such as most elements' outer s, or in no orbital, as between the atoms. Most metals' empty p shells aren't projected on, so their neighbours' counts and shares take in part of that weight.", "The d shell of U is wide enough to take in part of the neighbours' states, so its weight in the filled states can be too high.", "The remaining notes are on the crystal's structure and ground state.", "The ground state's moments on uranium are the spins alone, without the orbital moments that spin–orbit coupling brings. The real moments on uranium, and their order, may be quite different, or they may vanish.", "In our tests on UO₂, CeO₂ and CeF₃, the gap in r²SCAN+U was about 1 to 3 eV too narrow (against the measured gaps in Chen and Kaltsoyannis, J. Phys. Chem. C 126, 11426, 2022; Lukens et al., Chemical Science, 2023; and Itoh et al., Journal of Luminescence, 2009).", "With spin–orbit coupling a gap in r²SCAN+U is usually too narrow, so it needn't be nearer the real one than the gap without.", "r²SCAN+U can choose the wrong magnetic order, or give one to a crystal that really has none."], "caution": "The crystal's structure or ground state is in some doubt; see the notes after the results.", "structure": {"cell": {"a": 12.808, "b": 8.807, "c": 8.019}, "sites": [["K", "8d", 0.1724, 0.0044, 0.0452], ["U", "4c", 0.0049, 0.25, 0.5764], ["Cl", "4c", 0.0069, 0.25, 0.9292], ["Cl", "4c", 0.1804, 0.25, 0.3669], ["Cl", "4c", 0.2927, 0.25, 0.8286], ["Cl", "8d", 0.0827, 0.5434, 0.6631]], "relaxed_in": "r²SCAN+U (U = 1 eV on uranium)", "starting_structure": "a calculated one from the Materials Project"}, "values": {"filled_shells": {"K 3p": {"electrons_per_atom": 6.0, "centre_eV": -13.98, "lower_mark_eV": -14.0, "upper_mark_eV": -13.9}, "U 6d": {"electrons_per_atom": 1.6, "centre_eV": null, "lower_mark_eV": null, "upper_mark_eV": -3.8}, "U 5f": {"electrons_per_atom": 3.2, "centre_eV": -0.15, "lower_mark_eV": -2.2, "upper_mark_eV": 0.0}, "Cl 3p": {"electrons_per_atom": 5.5, "centre_eV": -3.95, "lower_mark_eV": -5.0, "upper_mark_eV": -3.2}}, "shares_within_0.3_eV_of_the_valence_band_top_percent": {"U 5f": 95, "Cl 3p": 4, "the rest": 1}, "shares_within_0.3_eV_of_the_conduction_band_bottom_percent": {"U 5f": 80, "U 6d": 14, "Cl 3p": 3, "the rest": 3}, "shares_of_the_highest_filled_state_percent": {"U 5f": 93, "Cl 3p": 5, "U 6d": 1}, "shares_of_the_lowest_empty_state_percent": {"U 5f": 59, "U 6d": 30, "Cl 3p": 4, "the rest": 7}, "other_spins_edge_below_the_valence_band_top_eV": 2.93, "other_spins_edge_above_the_conduction_band_bottom_eV": 0.67, "top_and_bottom_have_opposite_spins": false}, "ground_state": {"method": "r²SCAN+U", "program": "dft", "energy_above_hull_meV_per_atom": 0, "magnetic_order": "ferromagnetic", "kind_of_order_is_decided_in_this_method": false}, "notes_on_the_results": {"notes": ["Part of U 6d lies far down, among the s bands, which pull its lower mark down to −16.2 eV, and can pull its centre too, which comes out at −6.59 eV, so neither is given as a value.", "The highest energy at which K 3p holds most of the states is −13.83 eV, and the next band begins 8.20 eV above that.", "The remaining notes are on the crystal's structure and ground state.", "The magnetic order is undecided, since the lowest states are too close to rank with confidence.", "The electrons with a U may settle in several states, and this is the lowest that a search found in this cell.", "The ground state's band edges weren't searched for again with spin–orbit coupling, so its gap with that may be too wide."]}, "run_times": {"this_property": ["r²SCAN+U single point with density of states (32 atoms, 3×3×3 k-mesh, 245-point k-mesh for the density of states, spin-polarised): 3.2 min on 16 vCPUs (AMD EPYC)."]}}